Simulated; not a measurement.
{"formula": "Ti5Mo4Pd", "space_group": "P4/mmm", "property": "optical response and colour of a metal", "method": {"name": "r²SCAN", "program": "dft", "known_error": "In our tests on 21 metals, its reflectance near 633 nm missed the measured one by 4 percentage points in the median, but by 19 to 28 in copper, TiN and AuAl₂, and in an earlier test by 38 in VN."}, "notes": ["The spectrum is that of independent particles, without local fields or spin–orbit coupling. The free electrons' damping isn't calculated, but taken as 0.1 eV. The transitions between bands are smeared by 0.1 eV, and their lifetimes, which would smooth peaks and dips, are left out.", "A reflectance is a flat surface's at normal incidence, and the colour is that of its mirror reflection in daylight. They and ε are means over polarisations. The film is free-standing and has that mean ε, and the sunlight is AM1.5G. The sphere is far smaller than the wavelength, and a value for a range is a mean over photon energy.", "The lowest plasmon is taken as the first energy at which ε₁ rises through zero with an ε₂ under 2, or under 5 if that zero is sharp. The strongest peak of energy loss can lie far higher. Over 8 eV ε₁ often grazes zero, so the plasmon can be many eV wide, and another zero could have counted. Its energy hasn't been tested against measurement."], "structure": {"cell": {"a": 3.16, "c": 15.698}, "sites": [["Ti", "1a", 0, 0, 0], ["Ti", "2g", 0, 0, 0.202], ["Ti", "2g", 0, 0, 0.396], ["Mo", "2h", 0.5, 0.5, 0.0986], ["Mo", "2h", 0.5, 0.5, 0.3011], ["Pd", "1d", 0.5, 0.5, 0.5]], "relaxed_in": "r²SCAN", "starting_structure": "a calculated one from the Alexandria database"}, "values": {"unscreened_plasma_energy_of_free_electrons_eV": 5.22, "least_unscreened_plasma_energy_over_polarisations_eV": 3.56, "polarisation_of_plasmon_and_onset": "across c", "lowest_plasmon_eV": 10.98, "interband_onset_eV": null, "reflectance_percent": {"450 nm": 53, "550 nm": 53, "633 nm": 58, "650 nm": 59}, "permittivity_at_633_nm": {"ε1": -4.6, "ε2": 19}, "interband_ε2": {"0.5 eV": 117, "0.75 eV": 60, "1 eV": 55, "1.25 eV": 34, "1.5 eV": 24, "2 eV": 19, "3 eV": 18, "5 eV": 13}, "plasmonic_quality_−ε1/ε2_at_633_nm": 0.24, "colour_CIELAB": {"L*": 78, "a*": 2, "b*": 0, "C*": 3}, "sunlight_absorbed_by_an_opaque_piece_percent": 33, "daylight_through_a_10_nm_film_percent": 23, "width_of_hyperbolic_range_eV": 0.0, "absorption_of_a_small_sphere_in_water_um2_per_um3": {"400 to 700 nm": 13, "700 to 1350 nm": 3.8}, "mean_interband_ε2_from_800_to_2500_nm": 52}, "ground_state": {"method": "r²SCAN", "program": "dft", "energy_above_hull_meV_per_atom": 70, "magnetic_order": "none"}, "notes_on_the_results": {"notes": ["The free electrons' plasma energy is 5.22 eV (5.9 across c and 3.6 along c). The plasmon is given for light polarised across c, where the crystal conducts best. That polarisation's ε₁ first rises through zero at 3.23 eV, but with an ε₂ of 17 that is too damped to count as a plasmon. The lowest zero that is sharp, or has little loss, is the plasmon at 10.98 eV.", "Up to 8 eV, the mean ε₂ of the transitions between bands has a local peak of 24 at 3.8 eV. For light polarised across c, the ε₂ of the transitions between bands is already over 1 at 0.3 eV, the lowest energy that is looked at, so no onset is given. A clear window, in which it stays under 1 just above the plasmon, is looked for only where the plasmon lies under 5 eV.", "At 633 nm, depending on the polarisation, it reflects 60% across c and 54% along c, a contrast of 6 points.", "Between 0.5 and 5 eV, a small sphere of it in water absorbs with its most prominent peak at 3.28 eV, where its cross-section for each volume is 19 μm² per μm³ and ε is 0.60 + 16i for the polarisation that absorbs most. By 5 eV that cross-section has risen further, to 36. The sphere's plasmon needs ε₁ near −3.5 and a small ε₂.", "From 2.10 eV to 3.22 eV, ε₁ is negative for one polarisation and positive for another. But to count as hyperbolic it has to be larger in size than ε₂ in both, and no such range is 0.05 eV wide. Within that stretch it comes nearest at 2.18 eV, where ε is −2.7 + 19i across c and 2.0 + 16i along c."]}, "run_times": {"this_property": ["r²SCAN single point with independent-particle optics (10 atoms, 392 k-points, 168 bands, k·p interpolation between the k-points): 74 s on 4 vCPUs (AMD EPYC)."]}}